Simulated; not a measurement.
{"formula": "CrFe3Ni12", "space_group": "P4/mmm", "property": "orbital make-up of the electronic states", "method": {"name": "r²SCAN, with Löwdin's projections of the states", "program": "our DFT code", "known_error": "In our tests on 61 crystals, our DFT code and VASP agreed within 0.05 eV on a centre and 1 point on a share nine times in ten, but another choice of orbitals often changes a share by 10 to 60% of itself, and typically moves a centre by 0.1 eV, or by 0.3 for an early metal's d and 0.7 for a metal's p."}, "notes": ["Our DFT code projects the states on free atoms' orbitals, made orthogonal by Löwdin's method, and our own script averages over energy, so counts and shares are approximate.", "A shell's centre is the mean energy of the middle 80% of its filled states, over all its element's atoms, and its marks are the means around their 10% and 90% points. Its count includes its share of the bonds, so a formally empty shell has one too.", "Energies are from the Fermi level, and states are counted down to −12 eV, or −17 for Cr 3d. A shell may have gaps between its marks, so its centre is a mean and needn't be a level. Weight in a distant band can pull a mark far out, and the centre too.", "Densities of states are of both spins, and are converged to about 5%, except beside narrow peaks and in dips. Those at the Fermi level are averaged over about 0.1 eV, so beside a steep edge they take in its tail.", "The rest of the states lies in shells that aren't named, such as most elements' outer s, or in no orbital, as between the atoms. Most metals' empty p shells aren't projected on, so their neighbours' counts and shares take in part of that weight.", "The remaining notes are on the crystal's structure and ground state.", "r²SCAN puts the magnetic metals Cr, Fe and Co too low in energy beside many of their compounds, so one that has been made can seem unstable, most of all where that element is among its competing phases.", "r²SCAN can give a metal moments that are too large, or that the real one lacks, and can choose the wrong order."], "values": {"filled_shells": {"Cr 3d": {"electrons_per_atom": 5.2, "centre_eV": -1.87, "lower_mark_eV": -4.5, "upper_mark_eV": -0.2}, "Fe 3d": {"electrons_per_atom": 6.6, "centre_eV": -3.79, "lower_mark_eV": -5.5, "upper_mark_eV": -1.5}, "Ni 3d": {"electrons_per_atom": 8.8, "centre_eV": -2.42, "lower_mark_eV": -4.3, "upper_mark_eV": -1.0}}, "states_at_the_fermi_level_per_eV_per_atom": 0.7, "mean_states_per_eV_per_atom_in_ranges_from_the_fermi_level": {"−1.5 to 0 eV": 1.34, "−0.3 to 0 eV": 0.66, "0 to 0.3 eV": 0.73, "0 to 1.5 eV": 0.88}, "shares_at_the_fermi_level_percent": {"Ni 3d": 64, "Cr 3d": 21, "Fe 3d": 5, "the rest": 10}, "states_at_the_fermi_level_per_eV_per_atom_of_its_element": {"Cr 3d": 2.28, "Fe 3d": 0.2, "Ni 3d": 0.6}}, "structure": {"cell": {"a": 3.524, "c": 14.078}, "sites": [["Cr", "1a", 0, 0, 0], ["Fe", "1b", 0, 0, 0.5], ["Fe", "2g", 0, 0, 0.2505], ["Ni", "1c", 0.5, 0.5, 0], ["Ni", "1d", 0.5, 0.5, 0.5], ["Ni", "2h", 0.5, 0.5, 0.252], ["Ni", "4i", 0, 0.5, 0.1283], ["Ni", "4i", 0, 0.5, 0.3758]], "relaxed_in": "r²SCAN", "starting_structure": "a calculated one from the Alexandria database"}, "ground_state": {"method": "r²SCAN", "program": "our DFT code", "energy_above_hull_meV_per_atom": 7, "magnetic_order": "ferromagnetic"}, "notes_on_the_results": {"notes": ["Within 1.5 eV of the Fermi level the density of states, per eV and atom and averaged over about 0.1 eV, is highest (3.05) at the lower end of that range. Within 1.5 eV of the Fermi level it is lowest (0.58) at −0.30 eV."]}, "run_times": {"this_property": ["Our DFT code, r²SCAN single point with density of states (16 atoms, 300 k-points, 1,805-point k-mesh for the density of states, spin-polarised): 2.0 min on 16 vCPUs (Intel Xeon)."]}}